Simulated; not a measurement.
{"reaction": "[VO(OH)₃] + C₂H₄O₂ ⇌ [VO(C₂H₃O₂)(OH)₂(H₂O)]", "what": "Exchange of hydroxide, oxide or water for C₂H₄O₂, to give V(V) with 1 × acetate, at a net charge of 0", "ligand": {"name": "acetate", "as_a_neutral_molecule": "C₂H₄O₂", "SMILES_without_its_movable_protons,_and_with_its_donors_numbered": "[O-:1]C(C)=[O:2]"}, "about": "An equilibrium in water at 25 °C and infinite dilution, of the sort that decides what wet etches, cleans and polishes dissolve and keep in solution. A complex here has one central atom, and is given in its lowest form found, with whatever number of bound waters that has. Ions and ligands are crossed to fill series, so many of these species would really precipitate, polymerise or react further, or form too slowly to be seen, and none of that is considered.", "series": ["Exchange of hydroxide, oxide or water for C₂H₄O₂, to give M(V) with 1 × acetate, at a net charge of 0", "Exchange of hydroxide, oxide or water for L, with a charge of 0, to give V(V) with 1 × L, at a net charge of 0", "Exchange of hydroxide, oxide or water for C₂H₄O₂, to give V(V) with n × acetate, at a net charge of 0", "Exchange of hydroxide, oxide or water for C₂H₄O₂, to give V(V) with 1 × acetate, at a net charge of q"], "method": {"solvent": "There are two models of the water, both inside a continuum. The fuller one gives each solute 12 explicit outer waters, beyond any that are bound to its centre. The other has no outer waters. The continuum has no hydrogen bonds, and hydrates small or highly charged ions too weakly, so without outer waters a reaction that neutralises charge is often too favourable by many powers of ten.", "structures": "The learned potential OrbMol-v2, with a cheap continuum and corrections from DFT, searched the number of bound waters, the donors, the protons' places, the shape and the conformation. The lowest forms were then relaxed in B3LYP-D4 by PySCF, in C-PCM water with SMD's radii, with def2-SVP on H to F, def2-TZVP on heavier atoms (less the main groups' f functions), and diffuse functions on N, chalcogens and halogens. They were ranked by their free energy in ωB97M-V, the main method, less 8 kJ/mol for each bound water, which is our estimate of its gain from outer waters. The lowest was given outer waters, as were any close second and any likely form with one or two more bound waters, which may last only among outer ones. The lowest of those was then taken, by that method and the potential's vibrations, or by DFT's own where those were in doubt. It's used in every method. The model with no outer waters uses the form from which that cluster was begun, which needn't be its own lowest. Except under its clusters, a species is described below as it is with no outer waters.", "outer_waters": "The learned potential searched about 250 arrangements of the outer waters on that form, and B3LYP-D4 relaxed the whole of the likeliest cluster in which the solute keeps its protons and ligands. Its vibrations are from one-sided differences of DFT's forces, less the potential's estimate of their anharmonic error. A solute X has the chemical potential of X(H₂O)₁₂, less that of (H₂O)₁₂ at a twelfth of the liquid's concentration. One minimum so stands for the liquid's many arrangements. Bound waters may come off as it relaxes, which leaves more than 12 outer ones, and those further ones are subtracted at water's own chemical potential. The solute's conformation isn't searched again among the waters, so it may keep an inner hydrogen bond that they would really open. A free ligand, or an ion with only water's ligands, usually has the mean of two or three independent searches. Any CCSD(T) value with outer waters is ωB97M-V's, plus what CCSD(T) changes in the reaction without them, in which each proton is for this counted as H₃O⁺ less H₂O. There is none if a species has another form among the waters.", "free_energies": "All methods share the terms for nuclear motion: a rigid rotor with B3LYP-D4's unscaled harmonic vibrations, from differences of its forces, with Grimme's free-rotor entropy for modes under about 100 cm⁻¹. Small imaginary wavenumbers, which waters' nearly free turns often give, count as real. The terms include the spin's multiplicity and the symmetry number, which for a complex and its clusters is that of its donors on the nearest ideal polyhedron, halved if it's chiral and its ligand isn't. A linear complex has the whole molecule's, if that is larger. Other forms, conformers and orbital degeneracy aren't counted. Solutes are at 1 mol/L, and water is the pure liquid.", "stand_ins": "So it searched again, with a closed-shell element standing in for the centre, for the outer waters of [VO(OH)₃], and for the outer waters of [VO(C₂H₃O₂)(OH)₂(H₂O)]. DFT relaxed both results with the real element, and the second was taken if it was clearly lower or a new form.", "energies": "Final energies are single points by PySCF, in the def2-TZVPD basis with density fitting, in SMD's continuum of water at 25 °C, with SMD18's radii for Br and I and at least 2 Å for each metal. Elements past Kr have def2's scalar-relativistic core potentials, and there is no other relativity, no spin–orbit coupling and no counterpoise correction. The second continuum is C-PCM, with 1.2 times the van der Waals radii (1.32 Å for H, and at least 2.4 Å for metals) and no surface tensions. The values in a vacuum are on the same structures. There most ions with two or more negative charges don't bind their last electrons, which only the basis holds in. CCSD(T) is a composite estimate of its basis limit in a vacuum, with ωB97M-V's solvation energy added: Hartree–Fock in quadruple zeta, MP2's correlation extrapolated from triple and quadruple zeta (both by PySCF), and Psi4's DLPNO-CCSD(T) less its local MP2 in triple zeta, with its normal cut-offs, but for a tight one on pairs and looser ones on triples. The bases are jun-cc-pV(n+d)Z for H, B to F and Al to Cl, cc-pwCVnZ for the d block, and aug-cc-pwCVnZ less its highest diffuse shell for the heavier p block, with core potentials from Cu on. The d block's outer cores and the heavier p block's d shells are correlated, and other cores are frozen. On 14 small reactions of ours, the local approximation was 0.014 eV (0.6% of their mean size) from canonical CCSD(T) on average, and at most 0.04 eV (3%), and bound every complex a little too weakly. The local approximation can err more for a metal's oxo ions than for other species. On seven such reactions it was within 0.04 eV of canonical CCSD(T) for four, and off by 1.0, 2.2 and 2.3 powers of ten for the rest, the last being for HMnO₄'s pKa with no outer waters, which it puts at −2.0 against the canonical −4.3 (about 50% off).", "water": "With outer waters, a water molecule's chemical potential is the step from (H₂O)₁₂ to (H₂O)₁₃, by the means of about 16 searches of each. Without them, it's that of one molecule in the continuum, at 55.34 mol/L.", "properties": "Charges, spins and Wiberg's bond orders are of ωB97M-V's orbitals in SMD, in intrinsic atomic orbitals that are built on the free atoms' Hartree–Fock orbitals. The frontier levels are that calculation's too, where the lowest empty one is often a diffuse state, and the dipole is about the centre of mass.", "tests": "Of 464 species that were searched again with twice the starts, 13 came out over 14 kJ/mol lower with outer waters, which is 2.5 powers of ten in a constant, and 13 as much higher. The largest fall was 25 kJ/mol. Of 925 searches of outer waters on ions that had several, 1 ended over 25 kJ/mol above their middle one, or the lower of two. Such a stray is left out, but wouldn't be noticed in a complex with a ligand, which nearly always has only one. In 189 reactions with no outer waters, ωB97M-V/def2-QZVPPD was 2.9 kJ/mol from the main method on average (4.2% of their free energies' mean size). In 189 reactions with no outer waters, ωB97M-V by Psi4 was 0.9 kJ/mol from the main method on average (1.3% of their free energies' mean size).", "runs": "The runs below include those on rival forms, whose warnings needn't apply to the forms that are used."}, "doubts": ["Some of these results are doubtful; see the notes after them."], "results": [{"model": "with 12 outer waters", "equation": "[VO(OH)₃] + C₂H₄O₂ ⇌ [VO(C₂H₃O₂)(OH)₂(H₂O)]", "known_error": "We found too few measured constants of this sort to check it. As a rough guide, this is the check of our binding constants. Against 553 binding constants that were measured, or follow from measured constants, ωB97M-V's values with 12 outer waters were 2.5 powers of ten off on average (50% of their mean size), with a mean error of +1.8.", "scatter": "Independent searches of one solute's outer waters scatter by about 6 kJ/mol, which here is a standard deviation of about 1.4 in the value.", "log₁₀ K of exchange": {"ωB97M-V": -2.1, "PBE0-D3(BJ)": -5.2, "r²SCAN-D4": -3.2}}, {"model": "with no outer waters", "equation": "[VO(OH)₃] + C₂H₄O₂ ⇌ [VO(C₂H₃O₂)(OH)₂(H₂O)]", "known_error": "We found too few measured constants of this sort to check it. As a rough guide, this is the check of our binding constants. Against 553 binding constants that were measured, or follow from measured constants, ωB97M-V's values with no outer waters were 9.3 powers of ten off on average (185% of their mean size), with a mean error of +9.3.", "log₁₀ K of exchange": {"ωB97M-V": -3.7, "PBE0-D3(BJ)": -5.2, "r²SCAN-D4": -2.6, "LC-ωPBE-D3(BJ)": -4.7}, "in_another_continuum": {"ωB97M-V in C-PCM": -2.8}}], "free_energy's_parts_kJ_per_mol": {"ωB97M-V energy in a vacuum": -42.8, "ωB97M-V SMD solvation": 17.1, "B3LYP-D4 nuclear motion, with spin and symmetry": 46.6, "total with no outer waters": 21.0, "ωB97M-V change to the model with outer waters": -9.1, "total with 12 outer waters": 11.9}, "species": [{"species": "[VO(OH)₃]", "spin": "singlet", "coordination_number": 4, "shape": "tetrahedral", "bonds_to_the_centre": [{"donor": "O", "B3LYP-D4_lengths_Å": [1.574], "ωB97M-V_bond_orders": [2.01]}, {"donor": "OH", "B3LYP-D4_lengths_Å": [1.775, 1.775, 1.775], "ωB97M-V_bond_orders": [0.94, 0.94, 0.94]}], "ωB97M-V_charges_e": {"V": 1.52, "OH, on average": -0.34, "O": -0.51}, "most_positive_proton": {"on": "O", "ωB97M-V_charge_e": 0.428, "B3LYP-D4_bond_length_Å": 0.973}, "ωB97M-V_levels_eV": {"highest filled": -11.411, "lowest empty": -0.117}, "ωB97M-V_dipole_D": 2.32, "ωB97M-V_SMD_solvation_energy_kJ_per_mol": -60.7, "CCSD_T1_diagnostic": 0.0321, "B3LYP-D4_zero_point_energy_kJ_per_mol": 111.6, "symmetry_number": 3, "searched": {"relaxations by the learned potential": 264, "constitutions ranked by DFT": 13, "forms that DFT began to relax": 6}, "other_forms": [{"form": "[VO(OH)₃(H₂O)]", "spin": "singlet", "shape": "trigonal bipyramidal", "donors": {"OH": 3, "O": 1, "H₂O": 1}, "free_energy_above_it_with_no_outer_waters_kJ_per_mol": {"ωB97M-V": 16.4, "PBE0-D3(BJ)": 20.6, "r²SCAN-D4": 14.8, "LC-ωPBE-D3(BJ)": 21.4}}], "its_clusters_with_outer_waters": [{"hydrogen_bonds_given_to_the_outer_waters": 3, "hydrogen_bonds_taken_from_them": 4, "ωB97M-V_charge_on_them_e": 0.18, "B3LYP-D4_bonds_to_the_centre_Å": {"O": [1.592], "OH": [1.748, 1.755, 1.789]}, "ωB97M-V_chemical_potential_less_that_with_no_outer_waters_kJ_per_mol": 8.9}, {"hydrogen_bonds_given_to_the_outer_waters": 3, "hydrogen_bonds_taken_from_them": 4, "ωB97M-V_charge_on_them_e": 0.18, "B3LYP-D4_bonds_to_the_centre_Å": {"O": [1.594], "OH": [1.754, 1.756, 1.773]}, "ωB97M-V_chemical_potential_less_that_with_no_outer_waters_kJ_per_mol": 7.7}]}, {"species": "C₂H₄O₂", "spin": "singlet", "the_ligands'_movable_protons_are_on": {"carboxyl O": 1}, "most_positive_proton": {"on": "O", "ωB97M-V_charge_e": 0.427, "B3LYP-D4_bond_length_Å": 0.976}, "ωB97M-V_most_negative_donor's_charge_e": -0.61, "ωB97M-V_levels_eV": {"highest filled": -10.77, "lowest empty": 0.988}, "ωB97M-V_dipole_D": 2.73, "ωB97M-V_SMD_solvation_energy_kJ_per_mol": -27.4, "CCSD_T1_diagnostic": 0.0145, "B3LYP-D4_zero_point_energy_kJ_per_mol": 159.4, "symmetry_number": 1, "searched": {"relaxations by the learned potential": 132, "constitutions ranked by DFT": 1, "forms that DFT began to relax": 3}, "its_clusters_with_outer_waters": [{"hydrogen_bonds_given_to_the_outer_waters": 1, "hydrogen_bonds_taken_from_them": 2, "ωB97M-V_charge_on_them_e": 0.03, "ωB97M-V_chemical_potential_less_that_with_no_outer_waters_kJ_per_mol": 9.3}, {"hydrogen_bonds_given_to_the_outer_waters": 1, "hydrogen_bonds_taken_from_them": 3, "ωB97M-V_charge_on_them_e": -0.03, "ωB97M-V_chemical_potential_less_that_with_no_outer_waters_kJ_per_mol": 13.1}, {"hydrogen_bonds_given_to_the_outer_waters": 1, "hydrogen_bonds_taken_from_them": 2, "ωB97M-V_charge_on_them_e": 0.03, "ωB97M-V_chemical_potential_less_that_with_no_outer_waters_kJ_per_mol": 9.5}]}, {"species": "[VO(C₂H₃O₂)(OH)₂(H₂O)]", "spin": "singlet", "coordination_number": 6, "shape": "distorted octahedral", "opposite_each_other": ["H₂O and O"], "bonds_to_the_centre": [{"donor": "carboxyl O of C₂H₃O₂", "B3LYP-D4_lengths_Å": [2.108, 2.108], "ωB97M-V_bond_orders": [0.34, 0.34]}, {"donor": "O", "B3LYP-D4_lengths_Å": [1.569], "ωB97M-V_bond_orders": [2.13]}, {"donor": "OH", "B3LYP-D4_lengths_Å": [1.791, 1.791], "ωB97M-V_bond_orders": [0.94, 0.94]}, {"donor": "H₂O", "B3LYP-D4_lengths_Å": [2.383], "ωB97M-V_bond_orders": [0.13]}], "ωB97M-V_charges_e": {"V": 1.48, "C₂H₃O₂": -0.5, "OH, on average": -0.33, "H₂O": 0.09, "O": -0.42}, "most_positive_proton": {"on": "O", "ωB97M-V_charge_e": 0.425, "B3LYP-D4_bond_length_Å": 0.97}, "ωB97M-V_levels_eV": {"highest filled": -11.045, "lowest empty": -0.535}, "ωB97M-V_dipole_D": 2.21, "ωB97M-V_SMD_solvation_energy_kJ_per_mol": -71.0, "CCSD_T1_diagnostic": 0.0283, "B3LYP-D4_zero_point_energy_kJ_per_mol": 276.9, "symmetry_number": 1, "searched": {"relaxations by the learned potential": 176, "constitutions ranked by DFT": 29, "forms that DFT began to relax": 9}, "other_forms": [{"form": "[VO₂(C₂H₃O₂)(H₂O)]", "spin": "singlet", "shape": "trigonal bipyramidal", "donors": {"carboxyl O of C₂H₃O₂": 2, "H₂O": 1, "O": 2}, "free_energy_above_it_with_no_outer_waters_kJ_per_mol": {"ωB97M-V": 3.2, "PBE0-D3(BJ)": 1.2, "r²SCAN-D4": 13.4, "LC-ωPBE-D3(BJ)": -3.4}}], "B3LYP-D4_harmonic_wavenumbers_cm⁻¹": "54 63 85 122 159 176 185 187 205 233 257 276 303 344 374 404 412 480 504 609 644 670 717 728 748 985 1011 1051 1068 1352 1386 1417 1515 1528 1579 3046 3135 3177 3754 3760 3760 3837", "B3LYP-D4_atoms_Å": "V 0.000 0.000 0.000; O -0.986 1.639 0.885; C 0.115 2.141 1.281; C 0.188 3.438 2.009; O 1.152 1.465 0.985; H -0.751 3.635 2.543; H 0.339 4.235 1.262; H 1.044 3.444 2.696; O -1.527 -0.935 -0.047; O 1.352 -1.172 0.090; O -0.163 -0.656 2.285; O 0.117 0.584 -1.452; H -2.060 -0.864 -0.857; H 1.962 -1.194 -0.667; H 0.534 -1.291 2.516; H -0.995 -1.127 2.454", "its_clusters_with_outer_waters": [{"hydrogen_bonds_given_to_the_outer_waters": 4, "hydrogen_bonds_taken_from_them": 5, "ωB97M-V_charge_on_them_e": 0.08, "B3LYP-D4_bonds_to_the_centre_Å": {"carboxyl O of C₂H₃O₂": [2.101, 2.138], "O": [1.576], "OH": [1.753, 1.81], "H₂O": [2.38]}, "ωB97M-V_chemical_potential_less_that_with_no_outer_waters_kJ_per_mol": 9.8}], "the_first_cluster's_B3LYP-D4_atoms_Å": "V 0.000 0.000 0.000; O -0.165 1.953 0.757; C 1.020 1.937 1.233; C 1.576 3.083 2.003; O 1.664 0.863 1.028; H 1.204 2.999 3.038; H 1.214 4.033 1.588; H 2.672 3.049 2.015; O -1.740 -0.168 -0.130; O 0.695 -1.666 0.131; O -0.451 -0.414 2.300; O 0.442 0.396 -1.459; H -2.168 -0.186 -1.070; H 1.260 -1.958 -0.641; H 0.336 -0.890 2.651; H -1.191 -1.071 2.396; O -5.136 1.078 -1.883; H -4.706 1.936 -1.632; H -5.599 0.783 -1.084; O -2.447 -2.260 2.535; H -3.170 -1.682 2.210; H -2.176 -2.790 1.751; O -3.979 -0.195 1.441; H -3.195 -0.131 0.844; H -4.745 -0.275 0.853; O -1.186 1.570 4.060; H -1.212 1.151 4.933; H -0.877 0.861 3.446; O -3.098 -3.094 -1.918; H -3.974 -3.381 -1.620; H -2.504 -3.246 -1.144; O -1.404 -3.475 0.247; H -1.049 -4.374 0.316; H -0.615 -2.883 0.198; O 2.187 -2.510 -1.917; H 2.978 -1.958 -2.025; H 1.702 -2.405 -2.752; O 1.801 -2.014 2.652; H 1.589 -2.883 3.026; H 1.543 -2.073 1.705; O -3.647 2.143 2.929; H -2.812 1.933 3.412; H -3.850 1.320 2.429; O -2.421 3.600 0.942; H -1.581 3.102 0.863; H -2.912 3.124 1.658; O -3.829 3.403 -1.363; H -4.391 4.192 -1.388; H -3.320 3.472 -0.511; O -2.893 -0.396 -2.382; H -3.759 0.063 -2.235; H -3.070 -1.365 -2.291"}], "notes_on_the_results": {"doubts": ["[VO(OH)₃]: CCSD's T1 diagnostic is large, at 0.032, so CCSD(T) is less sure than usual."]}, "run_times": ["a search by a learned potential (OrbMol-v2, with a cheap continuum), with single points by B3LYP-D4 in C-PCM water in PySCF, 3 runs (3 to 14 atoms): 18 to 107 s each on 8 vCPUs (AMD EPYC).", "relaxation of the likeliest forms by B3LYP-D4 in C-PCM water, in PySCF, 3 runs (3 to 11 atoms): 17 to 209 s each on 4 vCPUs (AMD EPYC).", "a search by a learned potential (OrbMol-v2, with a cheap continuum), with single points and forces by B3LYP-D4 in C-PCM water in PySCF, 2 runs (17 to 22 atoms): 186 to 909 s each on 8 vCPUs (Intel Xeon).", "vibrations by B3LYP-D4 in C-PCM water, in PySCF, 4 runs (3 to 11 atoms): 5 to 234 s each on 4 vCPUs (AMD EPYC, Intel Xeon).", "def2-TZVPD single points in PySCF, in four functionals in SMD water, and in ωB97M-V also in C-PCM and a vacuum, 11 runs (3 to 19 atoms): 11 to 726 s each on 4 vCPUs (AMD EPYC, Intel Xeon).", "a search for forms with more bound waters by a learned potential (OrbMol-v2, with a cheap continuum), with single points by B3LYP-D4 in C-PCM water in PySCF, 2 runs (17 to 19 atoms): 62 to 71 s each on 8 vCPUs (AMD EPYC, Intel Xeon).", "a search of outer waters by a learned potential (OrbMol-v2, with a cheap continuum), 8 runs (44 to 52 atoms): 428 to 852 s each on 32 vCPUs (AMD EPYC, Intel Xeon).", "relaxation with outer waters by B3LYP-D4 in C-PCM water, in PySCF, 13 runs (44 to 52 atoms): 288 to 1,216 s each on 16 vCPUs (AMD EPYC, Intel Xeon).", "a search of outer waters by a learned potential (OrbMol-v2, with a cheap continuum), with a closed-shell stand-in for the centre, 5 runs (44 to 52 atoms): 882 to 1,769 s each on 32 vCPUs (AMD EPYC).", "def2-TZVPD single points in PySCF, in three functionals in SMD water, 5 runs (44 to 52 atoms): 749 to 1,300 s each on 16 vCPUs (AMD EPYC, Intel Xeon).", "vibrations with outer waters by B3LYP-D4 in C-PCM water, in PySCF, 7 runs (44 to 52 atoms): 1,165 to 2,340 s each on 32 vCPUs (AMD EPYC, Intel Xeon).", "def2-TZVPD single points in PySCF, in three functionals in SMD water, 3 runs (44 atoms): 1,020 to 1,484 s each on 8 vCPUs (AMD EPYC, Intel Xeon).", "relaxation of the likeliest forms by B3LYP-D4 in C-PCM water, in PySCF (19 atoms): 501 s on 8 vCPUs (AMD EPYC).", "vibrations by B3LYP-D4 in C-PCM water, in PySCF, 2 runs (13 to 16 atoms): 133 to 230 s each on 16 vCPUs (AMD EPYC)."]}